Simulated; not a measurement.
{"formula": "Au4InSn12", "space_group": "Im-3", "property": "Bader charges", "method": {"name": "r²SCAN, with Bader's analysis of the density", "program": "our DFT code", "known_error": "In our tests on over 100 crystals, our DFT code's and VASP's mean charges of an element differed by 0.01 e in the median, and by about 0.3 e at most, in perchlorates, where our DFT code's match a calculation with all the electrons."}, "notes": ["A Bader charge is not an oxidation state: in a salt it's usually smaller, and in an alloy it also counts how the atoms share the space.", "Our own script averages the atoms' charges, and gives any maximum of the density on a bond between two like atoms of a non-metal or metalloid to those atoms.", "Electrons between the atoms, as in an electride, count as an atom's unless the density has a maximum there.", "The values leave out spin–orbit coupling.", "The remaining notes are on the crystal's structure and ground state.", "r²SCAN puts grey tin, the reference for Sn, about 0.1 eV per atom too far below white tin, the metal (against the real difference in Mehl et al., arXiv:2010.07168). So a metal's formation energy can be about 0.1 eV too high for each Sn atom, as our fit to measured intermetallics also finds, with a wide scatter. That changes its energy above the hull only where elemental Sn is a competing phase."], "structure": {"cell": {"a": 9.649}, "sites": [["Au", "8c", 0.25, 0.25, 0.25], ["In", "2a", 0, 0, 0], ["Sn", "24g", 0, 0.1532, 0.3468]], "relaxed_in": "r²SCAN", "starting_structure": "a calculated one from the Alexandria database"}, "values": {"mean_charges_e": {"Au": -1.01, "In": 0.39, "Sn": 0.3}, "mean_basin_volumes_Å3": {"Au": 26.0, "In": 29.4, "Sn": 26.3}}, "ground_state": {"method": "r²SCAN", "program": "our DFT code", "energy_above_hull_meV_per_atom": 53, "magnetic_order": "none"}, "run_times": {"this_property": ["Our DFT code, r²SCAN single point with Bader charges (17 atoms, 6×6×6 k-mesh): 75 s on 4 vCPUs (Intel Xeon)."]}}